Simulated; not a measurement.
{"formula": "SrEu2NpO6", "space_group": "C2/m", "property": "relaxed structure and formation energy", "method": {"name": "r²SCAN", "program": "dft", "known_error": "On compounds of Pa to Cm in our tests, with or without rVV10, it missed over 50 measured formation enthalpies by 0.07 to 0.08 eV per atom and 147 volumes by 2.2% on average."}, "notes": ["A learned potential took the relaxation's first steps, and DFT finished it. No distortion of lower symmetry was looked for, except any that an order of spins or orbitals brings, so the crystal may be unstable against one.", "The values with spin–orbit coupling rest on a further run, with no atom moved and the spins started along c. All the others leave it out. With Pa to Cm we haven't tested the coupling's effect on the formation energy against measurement, and it can differ much between functionals and between programs.", "The hull is built from a list of measured and predicted phases of these elements, in the same method. Most of those were relaxed by a learned potential and then loosely by DFT, which in a few left the potential's cell as it was.", "In our tests the cohesive energies of Th to Cm missed by up to 1 eV per atom.", "A label such as O1 counts that element's sites, in the structure's order.", "Our list of phases has no other structure of this formula, so none was compared.", "r²SCAN can make the volume of a compound of divalent Eu 5% too small.", "A partly filled 5f shell has several states in r²SCAN, and a calculation can end in one that is up to 0.1 eV per atom above the lowest, with another gap and another ranking of the magnetic orders.", "The moments on neptunium are the spins alone, without the orbital moment, which opposes the spin and is usually as large or larger. The real moments on neptunium, and their order, may be quite different, or they may vanish.", "Neptunium has no stable isotope, so this crystal is radioactive.", "r²SCAN can give a metal moments that are too large, or that the real one lacks, and can choose the wrong order."], "caution": "Some of these results are doubtful; see the notes after them.", "structure": {"cell": {"a": 10.604, "b": 6.045, "c": 6.018, "beta": 123.38}, "sites": [["Sr", "2a", 0, 0, 0], ["Eu", "4i", 0.2486, 0, 0.7075], ["Np", "2d", 0, 0.5, 0.5], ["O", "4i", 0.2861, 0, 0.1384], ["O", "8j", 0.0884, 0.2607, 0.3578]], "relaxed_in": "r²SCAN", "before_relaxation": {"source": "a calculated one from the Open Quantum Materials Database", "left_out_as_compressed": true, "compared_with": "the relaxed cell, which is over 3% larger"}}, "values": {"formation_energy_eV_per_atom": -3.25, "energy_above_hull_meV_per_atom": 85, "cohesive_energy_eV_per_atom": 6.01, "band_gap_eV": 0.0, "states_at_fermi_level_per_eV_per_atom": 1.01, "unenhanced_sommerfeld_coefficient_mJ_per_K2_per_mol_of_atoms": 2.38, "density_g_per_cm3": 7.47, "volume_Å3_per_atom": 16.1, "magnetic_order": "antiferromagnetic", "kind_of_order_is_decided_in_this_method": true, "net_moment_μB_per_formula_unit": 0.0, "formation_energy_with_spin_orbit_eV_per_atom": -3.276, "band_gap_with_spin_orbit_eV": 0.0, "states_at_fermi_level_with_spin_orbit_per_eV_per_atom": 1.09, "dimensions_of_bonding": 3, "is_polar": false, "nearest_neighbours_Å": {"Np–O": 2.11, "Eu–O": 2.4, "Sr–O": 2.4}, "neighbours": {"Sr": "6 O (4 at 2.40 and 2 at 2.67 Å) [SrO₆ octahedron, uneven bonds, angles 82 to 98°]", "Eu": "5 O (1 at 2.40, 2 at 2.42 and 2 at 2.45 Å) [distorted EuO₅ square pyramid; 2 more O at 3.24 Å]", "Np": "6 O (2 at 2.11 and 4 at 2.14 Å) [NpO₆ octahedron, angles 85 to 95°]", "O1": "1 Np at 2.11 Å, 1 Eu at 2.40 Å and 1 Sr at 2.67 Å", "O2": "1 Np at 2.14 Å, 1 Sr at 2.40 Å and 2 Eu at 2.42 and 2.45 Å"}, "shortest_distances_of_other_pairs_Å": {"Eu–Np": 3.51, "Sr–Eu": 3.57, "Eu–Eu": 3.93}, "lowest_mixture_of_other_formulas": [{"formula": "Eu3NpO6", "space_group": "R-3", "share_of_atoms": 0.667, "formation_energy_eV_per_atom": -3.372, "structure_is_by_analogy": true}, {"formula": "Sr3NpO6", "space_group": "R-3", "share_of_atoms": 0.333, "formation_energy_eV_per_atom": -3.258, "structure_is_from": "Alexandria"}], "energy_above_that_mixture_meV_per_atom": 85}, "notes_on_the_results": {"notes": ["The states at the Fermi level are averaged over about 0.1 eV. Its bands overlap so little that this average may be what gives it most of them, so they and the Sommerfeld coefficient are only rough.", "Through its 6 O, Sr shares edges with 2 Eu, and corners with 6 Eu and 6 Np. Through its 5 O, Eu shares edges with 1 Sr, 2 Eu and 1 Np, and corners with 3 Sr and 3 Np. Through its 6 O, Np shares edges with 2 Eu, and corners with 6 Sr and 6 Eu.", "The formation energy is relative to fcc Sr (ferromagnetic in r²SCAN, unlike the real metal; the moments lower that metal by about 8 meV per Sr atom), distorted bcc Eu (antiferromagnetic in r²SCAN), α-Np and O₂ molecules.", "Any gap is under 0.05 eV, as the valence and conduction bands touch or nearly do. r²SCAN puts europium's filled 4f states too high, which often closes a gap. In that functional the crystal's electrons nearly fill whole bands, so the real one may well be a semiconductor. r²SCAN puts the filled 5f levels of neptunium too high and the empty ones too low, which can close a gap. Such salts are usually insulators, so the real crystal may well have a gap."]}, "run_times": {"relaxation_and_ground_state": ["The learned potential PET-OMat, first guess at the structure, which DFT may not use (10 atoms): 11 s on 4 vCPUs (AMD EPYC).", "r²SCAN single point, 6 runs (10 atoms, spin-polarised): from 43 s (60 k-points) to 2.8 min (120 k-points, light settings) on 4 vCPUs (AMD EPYC), summing to 8.3 min.", "r²SCAN single point, 29 runs (spin-polarised): from 48 s to 17 min (both of those: 20 atoms, 64 k-points, light settings) on 16 vCPUs, summing to 3.0 h.", "r²SCAN single point, 2 runs (20 atoms, 256 k-points, spin-polarised): 5.6 to 10 min each on 32 vCPUs (AMD EPYC).", "r²SCAN relaxation, 7 runs (spin-polarised): from 3.7 min (20 atoms, 108 k-points, 8 steps) to 34 min (20 atoms, 108 k-points, 11 steps) on 16 vCPUs (AMD EPYC), summing to 71 min.", "r²SCAN relaxation, 3 runs (spin-polarised): from 8.7 min (10 atoms, 8×8×8 k-mesh, 5 steps) to 75 min (20 atoms, 256 k-points, 14 steps) on 32 vCPUs (AMD EPYC), summing to 2.4 h.", "r²SCAN relaxation, with its SCF unconverged, 2 runs (spin-polarised): 3.3 min (10 atoms, 8×8×8 k-mesh) and 5.1 min (20 atoms, 256 k-points) on 16 vCPUs (AMD EPYC).", "r²SCAN single point with band energies (20 atoms, 256 k-points, bands at 232 k-points, spin-polarised): 2.6 min on 16 vCPUs (AMD EPYC).", "r²SCAN single point with density of states (20 atoms, 64 k-points, 512-point k-mesh for the density of states, spin-polarised): 59 s on 16 vCPUs (AMD EPYC).", "r²SCAN+SOC single point with density of states (20 atoms, 64 k-points, 512-point k-mesh for the density of states): 24 min on 16 vCPUs (AMD EPYC).", "Together these used 160 vCPU-hours."]}}